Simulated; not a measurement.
{"formula": "FePt9Al2", "space_group": "P4/mmm", "property": "magnetic ground state among collinear orders", "method": {"name": "r²SCAN", "program": "dft", "known_error": "On metals of V to Ni other than oxides and halides in our tests, it told rightly whether a magnet has a net moment or is an antiferromagnet in 82 of 96, made strong magnets' net moments 14% too large on average, and gave moments to 13 of 22 that have no magnetic order. Its competing phases and elements may have used any of our builds. Put on one zero, their energies agreed within 0.13 meV per atom in nine of ten, but about one magnetic run in fifty ended in another state."}, "notes": ["The moments are spins alone, and a site's is that within a sphere whose radius is about 0.4 of its atom's shortest bond.", "A label such as Pt4 counts that element's sites, in the structure's order.", "The values with spin–orbit coupling rest on a further run, with no atom moved and the spins started along c. All the others leave it out.", "r²SCAN puts the magnetic metals Cr, Fe and Co too low in energy beside many of their compounds, so one that has been made can seem unstable, most of all where that element is among its competing phases.", "Plain r²SCAN's moments in the antiferromagnetic metals that we tested were about right where the measured ones are large, but 1 to 2 μB too high where those are about 2 μB or less. Plain r²SCAN also gives moments, small or large, to many metals that have no magnetic order."], "caution": "Some of these results are doubtful; see the notes after them.", "values": {"magnetic_order": "antiferromagnetic", "kind_of_order_is_decided_in_this_method": true, "net_moment_μB_per_formula_unit": 0.0, "site_moments_μB": {"Fe": [3.62, -3.62], "Pt4": [0.09, -0.09, 0.0]}, "with_spin_orbit": {"sizes_of_spin_moments_μB": {"Fe": 3.61}}, "without_it_on_the_same_k_points": {"sizes_of_spin_moments_μB": {"Fe": 3.62}}, "list_of_orders": [{"order": "the ground state's order (spins opposed in half of the Fe–Fe pairs at 3.89 Å and all at 11.66 Å)", "energy_meV_per_magnetic_atom": -35}, {"order": "spins opposed in half of the Fe–Fe pairs at 3.89 Å and none at 11.66 Å", "energy_meV_per_magnetic_atom": -35}, {"order": "spins opposed in all of the Fe–Fe pairs at 3.89 Å and all at 11.66 Å", "energy_meV_per_magnetic_atom": -27}, {"order": "spins opposed in all of the Fe–Fe pairs at 3.89 Å and none at 11.66 Å", "energy_meV_per_magnetic_atom": -9.8}, {"order": "parallel spins", "energy_meV_per_magnetic_atom": 0}]}, "structure": {"cell": {"a": 3.886, "c": 11.677}, "sites": [["Fe", "1a", 0, 0, 0], ["Pt", "1c", 0.5, 0.5, 0], ["Pt", "2e", 0, 0.5, 0.5], ["Pt", "2h", 0.5, 0.5, 0.3337], ["Pt", "4i", 0, 0.5, 0.1667], ["Al", "2g", 0, 0, 0.3334]], "relaxed_in": "r²SCAN", "starting_structure": "a calculated one from the Alexandria database"}, "ground_state": {"method": "r²SCAN", "program": "dft", "energy_above_hull_meV_per_atom": 10}, "notes_on_the_results": {"notes": ["By their coarse meshes of k-points, the list's energies can be several meV off.", "Spins are opposed in half of the Fe–Fe pairs at 3.89 Å and in all at 5.50 Å. The spins form alternating (101) layers, 3.7 Å apart.", "This is the lowest state found from eight collinear starts. The list's distances and energies, per Fe, are from rougher runs with fewer k-points, on the structure relaxed from parallel spins. With the two compared states relaxed and with the full k-points, this state lies 39 meV per Fe below parallel spins. The list leaves out further states, from +13.9 up."]}}